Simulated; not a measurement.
{"material": "amorphous Hf₂Si₂O₅N₂", "defect": "interstitial Cu", "method": "These results are calculated by density functional theory, in the hybrid HSE06 unless a key names another functional. The film is modelled by 6 periodic cells, with no surface, which were chosen from 12 for a low energy, a wide gap and few dangling bonds. First the learned potential PET-MAD-S 1.6 quenched them from the melt at about 70 K/ps, with springs to keep hot anions from pairing. r²SCAN then aged each by keeping whichever of over 100 local disturbances lowered it, and r²SCAN+rVV10 relaxed it to zero stress. Plain r²SCAN then relaxed its atoms once more. Each site is a random hollow of a cell. The film only relaxes about the defect, and isn't melted or annealed with it, so an impurity that was there during growth may be bonded otherwise. The search can move the defect by a bond or more, and to another place at each charge. Our plane-wave PAW DFT code relaxed each charge at fixed volume and spin, first in r²SCAN (500 eV) from distorted starts and from the neighbouring charges' structures, and then in HSE06 (450 eV) from the best of those, and at some sites also from the bond that two holes make in the cell with nothing added, at Γ. Spin–orbit coupling and zero-point motion are left out. Charged cells have Kumagai and Oba's correction, and vertical levels that of Gake et al., both in our own code, with the film's dielectric constants from perturbation theory in r²SCAN, at Γ in one to three of its cells. A carrier that is trapped away from the defect gets a point charge of its own, even in a neutral cell. Where such a neutral has one pair and no spin, the defect's point charge is shifted by the dipole of the ions' moves. With a distant carrier the correction is rough, and can be off by more than the error stated below.", "known_error": "In our tests, mostly on vacancies, H and main-group guests in oxides and nitrides, a site's thermodynamic level in HSE06 moved by 0.05 eV in VASP at the same structures (root mean square), by 0.2 in a cell four times as large, and by 0.2 with 60% more starts, which moved a mean of six sites by 0.1. Most hardly moved, and a few by 1 eV or more. Those starts moved HSE06's vertical levels by 0.4 eV, and formation energies in both HSE06 and r²SCAN by 0.2, apart from two sites in Si₃N₄. Where we compared them, HSE06's gaps of such cells lay from about 1.5 eV under measured ones (SiO₂ and AlN) to about 1 over (Nb₂O₅), so whether a level near an edge is in a real film's gap isn't settled.", "check_against_measurements": "We found no measured level of an identified defect in an amorphous nitride. In HSE06, eleven vertical levels in amorphous oxides were 0.9 eV from measured absorption, photoemission and detrapping energies (root mean square), which misses our bar of 0.6, though an absorption also has the attraction that these leave out. The error in a change was 1.2 eV, against 2.1 for predicting none. HSE06's thermodynamic levels in two silicate glasses failed against redox potentials in melts: under 80% of pairs were in order, and changes were worse than predicting none. A melt compensates each charge and these cells don't, and the errors follow the defect's charge, by about 1 eV for each unit.", "definitions": "A level is the Fermi level at which two relaxed charges are equal in energy, whatever barrier lies between them. A vertical level keeps the atoms of its first charge, and has no attraction between electron and hole. Each method's edges are its own highest filled and lowest empty levels of the same cell with nothing added. They can be tail states, and they and the film's own traps can lie on the miscoordinated atoms that a fast quench leaves. U is the level at which a charge gains an electron less that at which it loses one. It is given only at sites where every carrier is on or beside the defect, and the spin on the Cu changes in both steps with no bond between anions made or broken, so its mean needn't be the difference of the mean levels. A carrier counts as spread if under about half of it lies in a sphere of 15 atoms' volume. So small a cell can't hold a shallow, hydrogen-like state. A state with no unpaired electron is spin-restricted. Each method has its own state of each charge, which is the lowest that it found before any correction, except that one with a spread carrier has to be 0.7 eV lower to count, and one with a carrier trapped elsewhere 0.5 eV. Charges that weren't tried can be lower, as the film itself can trap further carriers. A bond is any contact within 0.45 Å of the covalent radii's sum that no third atom bridges at over 80°. But two cations, or two anions, that have two N or O neighbours in common count as bonded only if they share a filled orbital near the gap. Formation energies have the Fermi level at the method's own valence edge, and exchange atoms with fcc Cu. They leave out what the glass itself gained, where undoing the defect shows a gain. If the Cu held all the change, its formal valence would be the charge. An atom's spin or share is that in its Voronoi cell. Where a state lists contacts between the film's cations, two that have an N or O neighbour in common appear only if they share a filled orbital near the gap. A real bond can be missing from that list.", "charges_tried": ["+3", "+2", "+1", "0", "−1"], "site": "6 of 6", "place_angstrom": [6.16, 1.92, 6.91], "the_host_cells_atoms_by_number_of_bonds_in_r2scan": {"Hf": {"5": 5, "6": 11, "7": 4}, "N": {"3": 12, "4": 8}, "O": {"2": 18, "3": 31, "4": 1}, "Si": {"4": 18, "5": 2}}, "structure_before_relaxing_made_from_the_r2scan_host": {"lattice_angstrom": [[11.024, -0.077, -0.093], [-0.079, 11.324, 0.432], [-0.09, 0.417, 10.899]], "positions_angstrom": {"Hf1": [6.09, 1.53, 8.98], "Hf2": [8.43, 10.49, 3.09], "Hf3": [1.58, 3.59, 2.9], "Hf4": [5.06, 10.51, 1.46], "Hf5": [4.3, 9.34, 9.01], "Hf6": [10.62, 0.95, 1.78], "Hf7": [9.83, 2.17, 5.11], "Hf8": [8.04, 10.81, 10.85], "Hf9": [10.64, 4.67, 10.72], "Hf10": [9.04, 4.27, 2.69], "Hf11": [8.97, 3.08, 8.25], "Hf12": [4.2, 6.08, 1.06], "Hf13": [1.22, 7.35, 8.74], "Hf14": [5.39, 2.86, 1.69], "Hf15": [4.66, 0.62, 5.71], "Hf16": [7.58, 7.58, 1.77], "Hf17": [5.88, 6.02, 4.32], "Hf18": [6.83, 9.03, 6.54], "Hf19": [0.62, 0.16, 7.28], "Hf20": [3.32, 4.26, 9.53], "N21": [4.47, 4.18, 0.36], "N22": [9.35, 8.42, 0.52], "N23": [6.38, 4.64, 5.89], "N24": [2.34, 3.89, 4.8], "N25": [6.11, 8.58, 8.34], "N26": [2.77, 8.55, 7.94], "N27": [10.35, 4.59, 8.78], "N28": [3.22, 1.87, 6.71], "N29": [10.28, 10.21, 2.36], "N30": [0.1, 7.03, 10.56], "N31": [4.55, 11.36, 8.29], "N32": [3.53, 11.46, 4.35], "N33": [8.59, 0.63, 0.89], "N34": [2.95, 11.33, 1.57], "N35": [6.99, 7.4, 5.27], "N36": [7.08, 9.57, 1.71], "N37": [0.62, 6.29, 7.1], "N38": [1.99, 0.59, 9.16], "N39": [8.11, 6.02, 3.23], "N40": [8.09, 1.12, 8.86], "O41": [8.86, 3.36, 10.31], "O42": [8.59, 8.53, 3.56], "O43": [5.82, 3.94, 3.45], "O44": [9.76, 11.42, 6.86], "O45": [5.31, 10.02, 5.45], "O46": [4.89, 7.45, 10.23], "O47": [0.99, 9.53, 0.45], "O48": [0.25, 1.16, 10.98], "O49": [2.34, 5.95, 9.48], "O50": [0.98, 5.07, 1.56], "O51": [7.14, -0.26, 6.49], "O52": [7.63, 3.17, 1.69], "O53": [4.08, 6.22, 5.09], "O54": [8.42, 1.95, 6.56], "O55": [4.57, 9.25, 2.95], "O56": [1.57, 3.82, 7.44], "O57": [10.68, 3.61, 3.78], "O58": [8.69, 10.21, 8.87], "O59": [9.91, 6.76, 5.06], "O60": [10.83, 1.75, 8.39], "O61": [9.41, 0.84, 3.57], "O62": [9.27, 7.57, 8.9], "O63": [6.63, 5.94, 8.47], "O64": [1.45, 6.4, 4.51], "O65": [0.75, 8.58, 5.9], "O66": [3.11, 8.83, 5.13], "O67": [4.48, 4.62, 7.97], "O68": [5.93, 1.95, 5.16], "O69": [1.47, 3.31, 10.19], "O70": [11.08, 9.4, 8.26], "O71": [7.42, 7.37, 10.6], "O72": [0.76, 1.85, 5.85], "O73": [6.83, 3.38, 8.17], "O74": [10.47, 2.99, 1.45], "O75": [3.44, 2.48, 2.37], "O76": [6.36, 2.54, 10.73], "O77": [8.83, 8.86, 6.69], "O78": [1.34, 1.47, 2.88], "O79": [6.04, 11.15, 10.55], "O80": [9.16, 5.91, 11.56], "O81": [8.17, 3.26, 4.29], "O82": [3.55, 10.05, 10.79], "O83": [10.08, 3.82, 6.45], "O84": [5.72, 6.71, 2.21], "O85": [4.07, 2.23, 9.29], "O86": [0.35, 7.68, 2.18], "O87": [5.6, 0.86, 1.91], "O88": [3.16, 5.25, 2.84], "O89": [2.58, 7.16, 0.89], "O90": [2.0, 10.73, 6.64], "Si91": [8.4, 0.37, 7.3], "Si92": [9.38, 7.33, 10.55], "Si93": [3.4, 1.16, 8.24], "Si94": [4.08, 9.84, 4.34], "Si95": [0.16, 4.71, 7.44], "Si96": [0.42, 7.02, 5.6], "Si97": [2.19, 9.13, 6.43], "Si98": [6.04, 4.7, 7.55], "Si99": [2.03, 2.91, 6.14], "Si100": [2.28, 10.51, 0.27], "Si101": [2.82, 5.51, 4.44], "Si102": [0.88, 1.87, 9.71], "Si103": [1.08, 6.67, 1.13], "Si104": [9.5, 8.98, 8.13], "Si105": [6.31, 7.25, 9.37], "Si106": [10.78, 8.97, 1.37], "Si107": [2.92, 0.9, 2.57], "Si108": [7.98, 2.14, 0.44], "Si109": [8.48, 7.16, 4.46], "Si110": [6.6, 3.36, 4.82], "Cu111": [6.16, 1.92, 6.91]}}, "gap_in_hse06_ev": 4.27, "gap_in_r2scan_ev": 3.34, "levels": [{"charges": "+3/+2", "above_valence_edge_in_hse06_ev": 0.69, "below_conduction_edge_in_hse06_ev": 3.59, "above_valence_edge_in_r2scan_ev": 0.01, "notes_on_hse06": ["Here a carrier lies mainly on the film's atoms beyond the defect's first neighbours at charge +3, in a trap that the film has anyway or that the defect made."]}, {"charges": "+2/+1", "above_valence_edge_in_hse06_ev": 0.62, "below_conduction_edge_in_hse06_ev": 3.65, "above_valence_edge_in_r2scan_ev": 0.01}, {"charges": "+1/0", "above_valence_edge_in_hse06_ev": 2.62, "below_conduction_edge_in_hse06_ev": 1.65, "above_valence_edge_in_r2scan_ev": 1.98}, {"charges": "0/−1", "above_valence_edge_in_hse06_ev": 2.96, "below_conduction_edge_in_hse06_ev": 1.32, "above_valence_edge_in_r2scan_ev": 2.23}, {"charges": "+3/+1", "above_valence_edge_in_hse06_ev": 0.65, "below_conduction_edge_in_hse06_ev": 3.62, "above_valence_edge_in_r2scan_ev": 0.01, "notes_on_hse06": ["Here a carrier lies mainly on the film's atoms beyond the defect's first neighbours at charge +3, in a trap that the film has anyway or that the defect made."]}], "vertical_levels": [{"from_charge": "+2", "to_charge": "+1", "above_valence_edge_in_hse06_ev": 2.0, "below_conduction_edge_in_hse06_ev": 2.27}, {"from_charge": "0", "to_charge": "+1", "above_valence_edge_in_hse06_ev": 1.3, "below_conduction_edge_in_hse06_ev": 2.97}, {"from_charge": "0", "to_charge": "−1", "above_valence_edge_in_hse06_ev": 3.89, "below_conduction_edge_in_hse06_ev": 0.38}, {"from_charge": "−1", "to_charge": "0", "above_valence_edge_in_hse06_ev": 1.98, "below_conduction_edge_in_hse06_ev": 2.3}], "u_by_charge_in_hse06_ev": {"+1": 2.0, "0": 0.33}, "states_in_hse06": [{"charge": "+3", "unpaired_electrons": 0, "carriers": "some trapped elsewhere in the film", "lowest_of_the_charges_tried_at_fermi_levels": "below 0.65 eV", "formation_energy_in_r2scan_ev": -0.08, "correction_included_in_hse06_ev": 1.6, "bonds_of_the_added_Cu": "O at 1.95, O at 1.95, O at 2.25, O at 2.39 Å", "new_bonds_between_anions": ["N23–N35 at 1.52 Å"], "trapped_pairs": [{"what": "two holes, in a new bond", "mainly_on": [{"atom": "N23", "from_the_added_atom_angstrom": 4.7, "bonds": "N at 1.52, Si at 1.79, Si at 1.80, Hf at 2.40 Å"}, {"atom": "N35", "from_the_added_atom_angstrom": 5.6, "bonds": "N at 1.52, Si at 1.78, Hf at 2.17, Hf at 2.72 Å"}]}], "other_minima": [{"uncorrected_energy_over_this_in_hse06_ev": 0.18, "unpaired_electrons": 0}, {"uncorrected_energy_over_this_in_hse06_ev": 0.35, "unpaired_electrons": 2}, {"uncorrected_energy_over_this_in_hse06_ev": 2.27, "unpaired_electrons": 2}], "unpaired_electrons_tried_in_either_method": [0, 2], "starts": {"HSE06": 6, "r²SCAN": 29}, "largest_force_ev_per_angstrom": 0.024, "relaxed_positions_of_atoms_that_moved_over_0.15_angstrom": {"Hf2": [8.28, 10.35, 3.16], "Hf5": [4.33, 9.42, 8.88], "Hf7": [9.93, 2.38, 5.06], "Hf10": [9.08, 4.35, 2.55], "Hf12": [4.11, 6.11, 0.62], "Hf15": [4.54, 0.82, 5.7], "Hf16": [7.47, 7.48, 1.53], "Hf17": [5.36, 5.98, 3.9], "Hf18": [6.9, 9.02, 6.37], "N23": [6.49, 5.06, 5.81], "N25": [6.12, 8.64, 8.16], "N29": [10.14, 10.08, 2.5], "N35": [6.85, 6.47, 5.4], "N39": [8.16, 6.18, 3.0], "O42": [7.85, 8.58, 4.32], "O44": [9.84, 11.19, 6.98], "O45": [5.29, 10.18, 5.54], "O46": [4.83, 7.57, 9.99], "O49": [2.56, 6.07, 9.63], "O51": [7.31, -0.34, 6.43], "O53": [3.95, 6.2, 5.24], "O54": [8.6, 1.84, 6.53], "O55": [4.74, 9.34, 3.04], "O61": [9.24, 0.89, 3.63], "O68": [5.97, 2.24, 5.33], "O70": [11.12, 9.27, 8.33], "O71": [7.25, 7.38, 10.53], "O73": [6.88, 3.42, 7.97], "O77": [8.79, 8.69, 6.8], "O81": [8.19, 3.47, 4.28], "O84": [5.54, 6.7, 1.98], "O88": [3.25, 5.27, 3.0], "O89": [2.58, 7.2, 1.1], "Si91": [8.54, 0.26, 7.38], "Si92": [9.57, 7.3, 10.58], "Si101": [2.68, 5.51, 4.55], "Si105": [6.3, 7.35, 9.22], "Si109": [8.3, 6.96, 4.49], "Si110": [6.65, 3.61, 4.78], "Cu111": [7.71, 0.68, 4.82]}}, {"charge": "+2", "unpaired_electrons": 1, "carriers": "on or beside the defect", "formation_energy_in_r2scan_ev": -0.07, "correction_included_in_hse06_ev": 0.88, "bonds_of_the_added_Cu": "O at 1.93, O at 1.96, O at 2.10, O at 2.21, O at 2.24 Å", "atoms_with_most_spin": [{"atom": "Cu111", "spin": 0.74}], "other_minima": [{"uncorrected_energy_over_this_in_hse06_ev": 0.28, "unpaired_electrons": 1}], "unpaired_electrons_tried_in_either_method": [1], "starts": {"HSE06": 2, "r²SCAN": 22}, "largest_force_ev_per_angstrom": 0.021, "relaxed_positions_of_atoms_that_moved_over_0.15_angstrom": {"Hf2": [8.15, 10.4, 3.06], "Hf5": [4.47, 9.42, 9.08], "Hf15": [4.09, 0.75, 5.84], "N26": [2.91, 8.63, 8.05], "N28": [2.95, 1.97, 6.98], "N32": [3.67, 11.52, 4.29], "N36": [7.0, 9.47, 1.57], "N37": [0.53, 6.53, 7.1], "O42": [8.51, 8.45, 3.38], "O45": [6.33, 10.34, 4.58], "O56": [1.44, 4.07, 7.35], "O59": [10.13, 7.16, 4.92], "O61": [9.05, 0.7, 3.8], "O64": [1.46, 6.2, 4.5], "O65": [1.55, 8.52, 5.59], "O66": [4.23, 9.48, 5.77], "O68": [5.78, 1.9, 5.31], "O70": [11.19, 9.44, 8.1], "O71": [7.53, 7.29, 10.51], "O81": [7.97, 3.04, 4.32], "O83": [9.97, 3.94, 6.45], "O85": [4.08, 2.22, 9.47], "O90": [2.2, 10.82, 6.59], "Si93": [3.35, 1.2, 8.45], "Si94": [4.66, 10.13, 4.26], "Si95": [0.02, 4.94, 7.42], "Si96": [0.64, 7.15, 5.52], "Si97": [2.68, 9.23, 6.49], "Si99": [1.91, 3.06, 6.18], "Si110": [6.42, 3.36, 4.84], "Cu111": [7.34, 0.93, 4.73]}}, {"charge": "+1", "unpaired_electrons": 0, "carriers": "on or beside the defect", "lowest_of_the_charges_tried_at_fermi_levels": "above 0.65 eV and below 2.62 eV", "formation_energy_in_r2scan_ev": -0.06, "correction_included_in_hse06_ev": 0.32, "bonds_of_the_added_Cu": "O at 2.08, O at 2.09, O at 2.11, O at 2.15 Å", "other_minima": [{"uncorrected_energy_over_this_in_hse06_ev": 0.05, "unpaired_electrons": 0}], "unpaired_electrons_tried_in_either_method": [0, 2], "starts": {"HSE06": 2, "r²SCAN": 17}, "largest_force_ev_per_angstrom": 0.043, "relaxed_positions_of_atoms_that_moved_over_0.15_angstrom": {"Hf2": [8.15, 10.44, 3.06], "Hf5": [4.46, 9.42, 9.07], "Hf15": [4.17, 0.78, 5.82], "N26": [2.89, 8.64, 8.06], "N28": [2.97, 1.98, 6.95], "N35": [7.16, 7.34, 5.31], "N36": [7.01, 9.5, 1.58], "N37": [0.52, 6.52, 7.09], "O42": [8.5, 8.48, 3.41], "O45": [6.25, 10.21, 4.61], "O53": [4.13, 6.26, 4.96], "O56": [1.43, 4.06, 7.33], "O58": [8.84, 10.26, 8.88], "O59": [10.14, 7.16, 4.9], "O61": [9.2, 0.84, 3.66], "O64": [1.49, 6.22, 4.51], "O65": [1.51, 8.54, 5.6], "O66": [4.16, 9.42, 5.76], "O68": [5.79, 1.91, 5.3], "O70": [11.18, 9.44, 8.09], "O83": [9.96, 3.94, 6.45], "O85": [4.08, 2.22, 9.44], "O90": [2.19, 10.83, 6.61], "Si93": [3.35, 1.2, 8.42], "Si94": [4.61, 10.07, 4.27], "Si95": [0.02, 4.92, 7.41], "Si96": [0.64, 7.15, 5.53], "Si97": [2.64, 9.24, 6.51], "Si99": [1.9, 3.05, 6.17], "Cu111": [7.39, 0.62, 4.67]}}, {"charge": "0", "unpaired_electrons": 1, "carriers": "on or beside the defect", "lowest_of_the_charges_tried_at_fermi_levels": "above 2.62 eV and below 2.96 eV", "formation_energy_in_r2scan_ev": 1.93, "bonds_of_the_added_Cu": "O at 2.03, O at 2.14, Hf at 2.67 Å", "atoms_with_most_spin": [{"atom": "Cu111", "spin": 0.4}, {"atom": "Hf2", "spin": 0.26, "from_the_added_atom_angstrom": 2.7, "bonds": "O at 2.04, N at 2.09, N at 2.12, O at 2.25, N at 2.28, Cu at 2.67 Å"}], "unpaired_electrons_tried_in_either_method": [1], "starts": {"HSE06": 1, "r²SCAN": 19}, "largest_force_ev_per_angstrom": 0.032, "relaxed_positions_of_atoms_that_moved_over_0.15_angstrom": {"Hf15": [4.34, 0.67, 5.74], "N28": [3.07, 1.91, 6.85], "O42": [8.63, 8.42, 3.4], "O45": [5.17, 10.09, 5.63], "Cu111": [7.18, 0.29, 4.65]}}, {"charge": "−1", "unpaired_electrons": 0, "carriers": "on or beside the defect", "lowest_of_the_charges_tried_at_fermi_levels": "above 2.96 eV", "formation_energy_in_r2scan_ev": 4.16, "correction_included_in_hse06_ev": -0.04, "bonds_of_the_added_Cu": "O at 2.19, O at 2.23, Hf at 2.58, Hf at 2.71 Å", "unpaired_electrons_tried_in_either_method": [0], "starts": {"HSE06": 1, "r²SCAN": 22}, "largest_force_ev_per_angstrom": 0.018, "relaxed_positions_of_atoms_that_moved_over_0.15_angstrom": {"Hf15": [4.36, 0.64, 5.76], "Hf18": [6.88, 9.12, 6.42], "N28": [3.05, 1.89, 6.85], "N29": [10.38, 10.19, 2.48], "O42": [8.66, 8.38, 3.37], "O45": [5.0, 10.01, 5.76], "O51": [7.1, -0.21, 6.8], "O61": [9.53, 0.92, 3.58], "O66": [2.98, 8.81, 5.0], "Si91": [8.48, 0.36, 7.44], "Cu111": [7.15, 0.14, 4.65]}}]}